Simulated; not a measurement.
{"formula": "WCl3", "space_group": "P1", "property": "electric field gradients and quadrupole couplings", "method": {"name": "r²SCAN+U+rVV10 (U = 3 eV on W)", "program": "dft", "known_error": "In our tests on 74 crystals, none a known magnet or with a U, 83 quadrupole couplings lay typically 10% from the measured ones, but small ones can be far off, and in four salts with nearly degenerate d orbitals Fe's Mössbauer splittings were mostly 1.6 to 3 times too large."}, "notes": ["The gradients are for atoms at rest. Vzz is the tensor's principal value of largest size. A coupling is the size of eQVzz/h, for the isotope's tabulated quadrupole moment Q (Stone, IAEA, INDC(NDS)-0833, 2021). A site's number counts its element's sites in the structure's order.", "Spin–orbit coupling is left out, which can move the gradients at and beside W. In our tests it moved some heavy elements' by next to nothing, and Bi's in Bi₂Se₃ by over half.", "We haven't compared a gradient at W1, W2, W3, W4, W5 and W6 with measurement, so the known error doesn't cover it.", "The gradients are those of the magnetic state, whose order, uneven filling of the orbitals or slight distortion can give a site a gradient or an asymmetry that the structure's symmetry forbids. Where it makes a site's atoms differ, the largest is given. An NQR line leaves out the hyperfine field of that order, which would split it.", "The remaining notes are on the crystal's structure and ground state.", "Another structure of this formula may hold other molecules, as an isomer does, and then isn't a form of the same compound.", "The magnetic orders were compared without spin–orbit coupling, which is strong on W, and can change which is lowest.", "r²SCAN+U+rVV10 can choose the wrong magnetic order, or give one to a crystal that really has none.", "With a U, an order of the d orbitals can distort a crystal far more than it really does."], "caution": "The crystal's structure or ground state is in some doubt; see the notes after the results.", "structure": {"cell": {"a": 8.559, "b": 9.115, "c": 9.139, "alpha": 110.78, "beta": 108.31, "gamma": 107.91}, "sites": [["W", "1a", 0, 0, 0], ["W", "1a", 0.0461, 0.7204, 0.5332], ["W", "1a", 0.1936, 0.7728, 0.9102], ["W", "1a", 0.2856, 0.0974, 0.8578], ["W", "1a", 0.7646, 0.6262, 0.6714], ["W", "1a", 0.8642, 0.9548, 0.6257], ["Cl", "1a", 0.0667, 0.5657, 0.2779], ["Cl", "1a", 0.1312, 0.2196, 0.7077], ["Cl", "1a", 0.1881, 0.9204, 0.1853], ["Cl", "1a", 0.2296, 0.6006, 0.6622], ["Cl", "1a", 0.2783, 0.2735, 0.1198], ["Cl", "1a", 0.3324, 0.9644, 0.6084], ["Cl", "1a", 0.3673, 0.668, 0.0606], ["Cl", "1a", 0.4924, 0.3725, 0.5699], ["Cl", "1a", 0.4927, 0.0208, 0.0249], ["Cl", "1a", 0.5586, 0.3517, 0.9633], ["Cl", "1a", 0.5611, 0.7057, 0.5048], ["Cl", "1a", 0.6929, 0.0627, 0.4768], ["Cl", "1a", 0.7134, 0.755, 0.9189], ["Cl", "1a", 0.7667, 0.4461, 0.4079], ["Cl", "1a", 0.8212, 0.123, 0.8693], ["Cl", "1a", 0.864, 0.8038, 0.3484], ["Cl", "1a", 0.9234, 0.5072, 0.8225], ["Cl", "1a", 0.9761, 0.1508, 0.2535]], "relaxed_in": "r²SCAN+U+rVV10 (U = 3 eV on W)", "starting_structure": "a calculated one from the Materials Project"}, "values": {"sites": {"W1": {"Vzz_1e21_V_per_m2": 12.4, "asymmetry": 0.04}, "W2": {"Vzz_1e21_V_per_m2": 12.5, "asymmetry": 0.3}, "W3": {"Vzz_1e21_V_per_m2": 11.6, "asymmetry": 0.1}, "W4": {"Vzz_1e21_V_per_m2": -19.7, "asymmetry": 0.61}, "W5": {"Vzz_1e21_V_per_m2": -19.8, "asymmetry": 0.66}, "W6": {"Vzz_1e21_V_per_m2": 11.7, "asymmetry": 0.32}, "Cl1": {"Vzz_1e21_V_per_m2": 17.4, "asymmetry": 0.17, "Vzz_axis": "towards a neighbouring W", "isotope": "35Cl", "quadrupole_coupling_size_MHz": 34.3, "highest_NQR_line_MHz": 17.3}, "Cl2": {"Vzz_1e21_V_per_m2": -14.4, "asymmetry": 0.23, "Vzz_axis": "at 90° to its shortest bond (to W)", "isotope": "35Cl", "quadrupole_coupling_size_MHz": 28.4, "highest_NQR_line_MHz": 14.3}, "Cl3": {"Vzz_1e21_V_per_m2": -14.2, "asymmetry": 0.35, "Vzz_axis": "at 90° to its shortest bond (to W)", "isotope": "35Cl", "quadrupole_coupling_size_MHz": 28.0, "highest_NQR_line_MHz": 14.3}, "Cl4": {"Vzz_1e21_V_per_m2": -13.7, "asymmetry": 0.38, "Vzz_axis": "at 89° to its shortest bond (to W)", "isotope": "35Cl", "quadrupole_coupling_size_MHz": 27.1, "highest_NQR_line_MHz": 13.9}, "Cl5": {"Vzz_1e21_V_per_m2": -13.6, "asymmetry": 0.23, "Vzz_axis": "at 90° to its shortest bond (to W)", "isotope": "35Cl", "quadrupole_coupling_size_MHz": 27.0, "highest_NQR_line_MHz": 13.6}, "Cl6": {"Vzz_1e21_V_per_m2": -14.5, "asymmetry": 0.32, "Vzz_axis": "at 90° to its shortest bond (to W)", "isotope": "35Cl", "quadrupole_coupling_size_MHz": 28.7, "highest_NQR_line_MHz": 14.6}, "Cl7": {"Vzz_1e21_V_per_m2": 17.1, "asymmetry": 0.21, "Vzz_axis": "towards a neighbouring W", "isotope": "35Cl", "quadrupole_coupling_size_MHz": 33.7, "highest_NQR_line_MHz": 17.0}, "Cl8": {"Vzz_1e21_V_per_m2": 17.0, "asymmetry": 0.07, "Vzz_axis": "towards a neighbouring W", "isotope": "35Cl", "quadrupole_coupling_size_MHz": 33.5, "highest_NQR_line_MHz": 16.8}, "Cl9": {"Vzz_1e21_V_per_m2": -14.0, "asymmetry": 0.28, "Vzz_axis": "at 90° to its shortest bond (to W)", "isotope": "35Cl", "quadrupole_coupling_size_MHz": 27.6, "highest_NQR_line_MHz": 14.0}, "Cl10": {"Vzz_1e21_V_per_m2": 16.8, "asymmetry": 0.05, "Vzz_axis": "towards a neighbouring W", "isotope": "35Cl", "quadrupole_coupling_size_MHz": 33.2, "highest_NQR_line_MHz": 16.6}, "Cl11": {"Vzz_1e21_V_per_m2": -14.3, "asymmetry": 0.33, "Vzz_axis": "at 90° to its shortest bond (to W)", "isotope": "35Cl", "quadrupole_coupling_size_MHz": 28.3, "highest_NQR_line_MHz": 14.4}, "Cl12": {"Vzz_1e21_V_per_m2": 17.4, "asymmetry": 0.17, "Vzz_axis": "towards a neighbouring W", "isotope": "35Cl", "quadrupole_coupling_size_MHz": 34.4, "highest_NQR_line_MHz": 17.3}, "Cl13": {"Vzz_1e21_V_per_m2": -14.0, "asymmetry": 0.27, "Vzz_axis": "at 90° to its shortest bond (to W)", "isotope": "35Cl", "quadrupole_coupling_size_MHz": 27.6, "highest_NQR_line_MHz": 13.9}, "Cl14": {"Vzz_1e21_V_per_m2": -14.3, "asymmetry": 0.24, "Vzz_axis": "at 90° to its shortest bond (to W)", "isotope": "35Cl", "quadrupole_coupling_size_MHz": 28.3, "highest_NQR_line_MHz": 14.3}, "Cl15": {"Vzz_1e21_V_per_m2": -13.7, "asymmetry": 0.38, "Vzz_axis": "at 89° to its shortest bond (to W)", "isotope": "35Cl", "quadrupole_coupling_size_MHz": 27.1, "highest_NQR_line_MHz": 13.9}, "Cl16": {"Vzz_1e21_V_per_m2": -14.1, "asymmetry": 0.36, "Vzz_axis": "at 89° to its shortest bond (to W)", "isotope": "35Cl", "quadrupole_coupling_size_MHz": 27.8, "highest_NQR_line_MHz": 14.2}, "Cl17": {"Vzz_1e21_V_per_m2": -13.7, "asymmetry": 0.21, "Vzz_axis": "at 90° to its shortest bond (to W)", "isotope": "35Cl", "quadrupole_coupling_size_MHz": 27.1, "highest_NQR_line_MHz": 13.7}, "Cl18": {"Vzz_1e21_V_per_m2": 17.1, "asymmetry": 0.22, "Vzz_axis": "towards a neighbouring W", "isotope": "35Cl", "quadrupole_coupling_size_MHz": 33.8, "highest_NQR_line_MHz": 17.0}}}, "ground_state": {"method": "r²SCAN+U+rVV10", "program": "dft", "energy_above_hull_meV_per_atom": 253, "magnetic_order": "ferrimagnetic"}, "notes_on_the_results": {"notes": ["By Löwdin's projections, Cl1's p orbital along the axis of Vzz holds 1.62 electrons, and the two across it 1.90 each on average; Cl12's p orbital along the axis of Vzz holds 1.62 electrons, and the two across it 1.90 each on average; Cl18's p orbital along the axis of Vzz holds 1.62 electrons, and the two across it 1.90 each on average. These counts move charge from anions to cations, so they compare only between sites with like neighbours, and to about 0.03 electron. In our tests such counts followed large changes of a gradient, but not always those of about 10%.", "The remaining notes are on the crystal's structure and ground state.", "The crystal's relaxation began in space group R-3 with 24 atoms in the primitive cell, and didn't keep that symmetry.", "The crystal lies 253 meV per atom above another structure of this formula, in space group R-3.", "Its opposed W moments are equal, as in an antiferromagnet, and it counts as ferrimagnetic only because no symmetry relates their sites.", "The electrons with a U may settle in several states, and this is the lowest that a search found in this cell.", "The gap in r²SCAN+U+rVV10 may be too narrow, but a U on Mo or W can also open a gap in a crystal that is really a metal.", "A U works against bonds between atoms of Mo or W, and favours moments in their place: in our tests with r²SCAN, it removed the pairs of MoO₂'s measured structure, and took the real La₂Mo₂O₇ from 9 to 67 meV per atom above the hull. Here such atoms have moments and lie near enough to bond, so those moments, the structure and any gap may be false, and the crystal may seem more stable than it is."]}, "run_times": {"this_property": ["r²SCAN+U+rVV10 single point with electric field gradients (24 atoms, 80 k-points, spin-polarised): 3.3 min on 16 vCPUs (AMD EPYC).", "r²SCAN+U+rVV10 single point (24 atoms, 80 k-points, spin-polarised): 4.0 min on 16 vCPUs (AMD EPYC).", "Together these used 2.0 vCPU-hours."]}}